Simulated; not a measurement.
{"material": "amorphous SiO₂/largely crystalline HfO₂ with an oxide layer of 50% Sc and 50% Zr", "family": "dipole layers between amorphous silica and largely crystalline hafnia", "design": {"dopant": "Sc", "codopant": "Zr", "share": 50}, "added_cations_1e14_per_cm2": {"Sc": 3.63, "Zr": 3.63}, "method": "Learned potentials made this structure. NEP89 quenched the two films, and PET-MAD relaxed them, and then, with every mass set to 25 u, melted the middle of the stack at 5000 K, held it at 3200 K for 4.5 ps, cooled it to 1400 K in 9 ps and then to 100 K, and relaxed it. r²SCAN at 500 eV (PAW, Γ point, dipole correction) then relaxed it for up to 12 steps, towards 0.12 eV/Å. Atoms tagged 0 stayed where the potentials put them, and those tagged 2 moved as one body. The undoped stacks' and crystalline oxides' values were calculated beforehand in the DFT code, with the same PAW files. A threshold shift is the vacuum step of a blank, which is the same stack with a layer of HfO₂, less this stack's.", "check_against_measurements": "This method missed its check: for six elements, differences between mean shifts were 0.32 V off, where 0.25 was allowed and predicting no change gives 0.44. That supports a large change's direction, and not its size. The other quantities are unchecked. Measured with Sc alone, in other stacks: −0.05 V for a whole film of its oxide, with fixed charge taken out (Adachi et al., ECS Transactions 11(4), 157, 2007). No measured shift was compared for Zr.", "limits": "There is no silicon channel, gate metal or fixed charge, and the layer was put at the interface by hand. The potentials have no explicit long-range electrostatics. PET-MAD's energies favour large dipoles more than r²SCAN's do, so it probably exaggerates differences between layers. The slab's free faces can set its gap. The melt's height is fixed by an assumed volume for each oxide, which the added thickness mostly repeats.", "note": "This is one small glass. Its step scatters from glass to glass by 0.6 to 1.2 V, depending on the layer, so only the mean of many is a prediction. A state's shares are as the DFT code divides it among the atoms, and another division would give other shares.", "zero_of_the_shifts": "The blank only adds HfO₂ to HfO₂, which should shift nothing, yet its vacuum step lies 0.26 ± 0.05 V from that of the stack with no layer, for an unknown cause. So the zero of these shifts is unsure by about that much, and those from the blank were mostly more negative than the measured ones. This layer's mean shift is negative from the blank and positive from the stack with no layer, so the calculation doesn't show which way it moves a threshold.", "threshold_shift_of_all_cells_V": {"mean": -0.01, "standard_error": 0.059, "cells": 127, "mean_from_the_stack_with_no_layer": 0.251}, "r2SCAN": {"vacuum_step_hafnia_less_silica_eV": -2.648, "slab_gap_eV": 3.019, "highest_filled_state_shares": {"O": 0.96, "Si": 0.03, "Hf": 0.0, "Sc": 0.01, "Zr": 0.0}, "lowest_empty_state_shares": {"O": 0.39, "Si": 0.0, "Hf": 0.58, "Sc": 0.01, "Zr": 0.02}, "threshold_shift_V": 1.381, "largest_force_left_eV_per_angstrom": 0.079, "dopants": {"Sc": {"effective_coordination_number": 4.74, "oxygen_bond_angstrom": 2.09, "share_of_its_oxygens_on_Si": 0.53, "share_of_its_oxygens_on_Hf": 0.32}, "Zr": {"effective_coordination_number": 5.75, "oxygen_bond_angstrom": 2.105, "share_of_its_oxygens_on_Si": 0.33, "share_of_its_oxygens_on_Hf": 0.48}}, "Si_O_Si_bridges": 42, "oxygens_on_one_Si": 12, "O_O_bonds": 0}, "structure_from_the_learned_potentials": {"cell_angstrom": [10.5, 10.5, 29.0], "elements": "O O Si O O O O O O Si Si O Si Si Si O O O Si O O O Si O O O Si Si O O Si O O O Si O Si O O Si O O O O O Si O Si O Si Si O O Si Si Si O O O O O Si O O O O Si Si O O O O Hf O O Hf Hf O O Hf O O O Hf O O O O O O O O O Hf O O O Hf Hf O O Hf O Hf O O Hf O Hf O Hf O O O Hf O Hf Hf O O O O O Hf Hf O Hf Hf Hf Hf O O O O O O Hf O O O O Hf O O Sc Sc O O Sc Sc O Zr O Zr O Zr O O O O Zr O O O O O", "tags": "0111101110000010111110111110000101101110001000100110001101101110110101012112212111112221121122221122211112222121211112222211211211111122112222221111111111111111111111", "positions_angstrom": [[4.499, 5.243, 8.077], [1.645, 2.268, 9.92], [5.017, 3.315, 13.496], [6.539, 8.203, 11.803], [1.823, 7.449, 11.145], [5.368, 9.921, 7.907], [6.227, 4.381, 13.382], [10.237, 0.384, 10.565], [8.426, 6.742, 11.003], [0.792, 3.009, 8.728], [7.914, 2.068, 6.454], [8.447, 5.785, 8.587], [2.76, 0.124, 5.713], [0.438, 2.083, 5.943], [7.339, 7.86, 10.407], [2.792, 8.955, 5.3], [2.706, 5.288, 15.935], [8.059, 9.301, 9.97], [8.895, 6.186, 12.482], [6.321, 7.263, 9.314], [8.548, 9.834, 12.379], [0.823, 3.657, 5.558], [3.341, 7.995, 10.734], [5.632, 1.063, 9.881], [0.164, 2.366, 12.21], [0.848, 4.305, 14.388], [2.678, 9.899, 12.818], [3.788, 9.513, 8.101], [1.086, 4.467, 8.009], [6.609, 2.054, 5.448], [2.963, 7.455, 6.131], [10.298, 6.907, 12.873], [4.731, 3.863, 5.823], [5.251, 2.501, 12.088], [5.322, 5.886, 9.44], [4.02, 1.155, 5.295], [2.333, 4.915, 14.35], [9.042, 4.593, 12.243], [3.698, 8.818, 12.122], [8.201, 5.135, 7.13], [9.337, 1.757, 5.7], [6.716, 5.608, 6.561], [2.064, 0.508, 11.812], [8.079, 3.522, 7.158], [2.84, 0.066, 7.332], [6.01, 0.874, 8.323], [4.144, 6.629, 10.362], [5.057, 2.26, 5.981], [9.622, 5.495, 6.36], [0.91, 1.442, 11.131], [6.146, 1.358, 11.375], [3.342, 8.028, 7.608], [1.396, 0.926, 5.253], [5.08, 5.308, 6.548], [1.332, 7.398, 12.696], [7.087, 5.214, 14.48], [7.493, 1.018, 7.644], [1.413, 8.927, 13.309], [3.535, 4.035, 13.653], [1.676, 6.366, 6.147], [6.278, 4.747, 10.049], [6.942, 9.398, 12.798], [9.843, 3.304, 9.451], [4.261, 6.503, 5.75], [3.446, 9.238, 9.679], [9.645, 8.482, 15.297], [0.707, 5.04, 6.497], [8.706, 0.039, 10.862], [0.707, 1.94, 7.525], [3.463, 0.109, 14.027], [5.08, 1.998, 7.594], [7.782, 1.402, 11.017], [9.114, 4.768, 22.208], [7.31, 9.768, 18.214], [2.089, 0.099, 20.013], [3.863, 2.181, 23.313], [7.363, 2.182, 23.315], [3.76, 2.866, 18.577], [5.612, 6.13, 23.688], [4.008, 1.215, 19.719], [0.299, 0.012, 18.063], [5.718, 7.506, 19.458], [9.084, 10.386, 20.175], [0.702, 1.367, 16.522], [0.359, 8.904, 21.932], [9.115, 3.325, 23.737], [3.862, 8.903, 21.929], [7.13, 2.472, 17.69], [8.262, 1.72, 14.016], [3.866, 6.182, 21.73], [8.469, 7.099, 17.159], [2.054, 7.708, 19.856], [7.357, 8.902, 21.93], [9.107, 10.016, 22.215], [7.36, 6.183, 21.73], [9.108, 0.882, 23.688], [5.542, 10.292, 20.057], [0.35, 6.491, 19.537], [5.61, 10.02, 22.218], [7.367, 3.653, 21.922], [2.112, 3.323, 23.731], [0.161, 1.121, 19.703], [2.129, 10.215, 16.369], [9.064, 3.753, 18.122], [8.969, 2.293, 19.501], [0.363, 6.184, 21.728], [5.615, 4.77, 22.207], [5.611, 0.885, 23.694], [0.359, 7.427, 23.318], [3.794, 0.011, 18.136], [3.861, 7.428, 23.318], [5.658, 0.29, 16.379], [9.106, 8.571, 23.742], [5.812, 2.252, 19.89], [10.126, 6.848, 16.278], [2.183, 5.087, 19.719], [7.556, 6.463, 19.635], [0.361, 2.18, 23.312], [2.11, 6.128, 23.684], [3.865, 3.652, 21.92], [2.111, 0.881, 23.685], [0.358, 0.933, 21.729], [9.178, 7.536, 19.746], [7.418, 0.888, 19.512], [7.357, 7.427, 23.319], [3.609, 7.861, 17.88], [1.979, 9.259, 18.218], [2.11, 10.015, 22.213], [5.693, 3.783, 18.585], [3.791, 6.533, 19.606], [0.953, 2.633, 18.543], [7.374, 4.957, 18.248], [0.192, 5.174, 17.751], [5.556, 5.026, 20.148], [3.868, 0.933, 21.731], [2.11, 8.57, 23.741], [2.264, 4.048, 17.754], [9.73, 2.758, 16.527], [7.358, 0.933, 21.732], [0.363, 3.653, 21.918], [5.608, 8.574, 23.747], [2.114, 4.767, 22.207], [9.111, 6.13, 23.686], [5.613, 3.327, 23.733], [8.375, 4.506, 10.051], [7.145, 1.676, 15.745], [7.829, 6.476, 13.69], [2.258, 6.391, 13.606], [9.38, 10.429, 14.266], [4.495, 6.521, 16.384], [7.138, 9.225, 14.358], [9.74, 3.115, 13.815], [5.963, 5.615, 15.564], [5.36, 9.151, 18.181], [5.206, 2.373, 14.841], [7.761, 8.886, 16.292], [5.864, 8.064, 16.577], [0.319, 1.217, 14.591], [9.236, 4.992, 20.02], [8.341, 4.376, 15.067], [3.837, 0.861, 15.787], [2.441, 2.44, 16.351], [8.58, 0.242, 16.102], [0.713, 7.696, 17.665], [4.207, 5.263, 17.967], [5.991, 0.132, 12.417]]}, "structure_after_r2SCAN": {"cell_angstrom": [10.5, 10.5, 29.0], "elements": "O O Si O O O O O O Si Si O Si Si Si O O O Si O O O Si O O O Si Si O O Si O O O Si O Si O O Si O O O O O Si O Si O Si Si O O Si Si Si O O O O O Si O O O O Si Si O O O O Hf O O Hf Hf O O Hf O O O Hf O O O O O O O O O Hf O O O Hf Hf O O Hf O Hf O O Hf O Hf O Hf O O O Hf O Hf Hf O O O O O Hf Hf O Hf Hf Hf Hf O O O O O O Hf O O O O Hf O O Sc Sc O O Sc Sc O Zr O Zr O Zr O O O O Zr O O O O O", "tags": "0111101110000010111110111110000101101110001000100110001101101110110101012112212111112221121122221122211112222121211112222211211211111122112222221111111111111111111111", "positions_angstrom": [[4.499, 5.243, 8.077], [1.773, 2.305, 9.828], [5.123, 3.389, 13.356], [6.744, 8.218, 11.81], [1.889, 7.488, 11.071], [5.368, 9.921, 7.907], [6.134, 4.659, 13.305], [10.433, 0.348, 10.394], [8.481, 6.627, 11.046], [0.792, 3.009, 8.728], [7.914, 2.068, 6.454], [8.447, 5.785, 8.587], [2.76, 0.124, 5.713], [0.438, 2.083, 5.943], [7.461, 7.797, 10.388], [2.792, 8.955, 5.3], [3.046, 5.35, 15.757], [8.242, 9.186, 9.878], [9.07, 6.096, 12.495], [6.379, 7.239, 9.342], [8.843, 9.779, 12.222], [0.823, 3.657, 5.558], [3.425, 7.983, 10.692], [5.715, 1.017, 9.901], [0.378, 2.321, 12.087], [0.972, 4.478, 14.374], [2.86, 9.935, 12.717], [3.788, 9.513, 8.101], [1.086, 4.467, 8.009], [6.609, 2.054, 5.448], [2.963, 7.455, 6.131], [10.425, 6.93, 12.798], [4.731, 3.863, 5.823], [5.542, 2.54, 12.021], [5.366, 5.862, 9.425], [4.02, 1.155, 5.295], [2.503, 4.98, 14.224], [9.246, 4.519, 12.219], [3.827, 8.77, 12.09], [8.201, 5.135, 7.13], [9.337, 1.757, 5.7], [6.716, 5.608, 6.561], [2.26, 0.495, 11.664], [8.079, 3.522, 7.158], [2.84, 0.066, 7.332], [6.01, 0.874, 8.323], [4.203, 6.608, 10.352], [5.057, 2.26, 5.981], [9.622, 5.495, 6.36], [1.089, 1.399, 10.989], [6.363, 1.322, 11.338], [3.342, 8.028, 7.608], [1.396, 0.926, 5.253], [5.08, 5.308, 6.548], [1.442, 7.46, 12.622], [7.216, 5.009, 14.466], [7.493, 1.018, 7.644], [1.528, 9.015, 13.211], [3.582, 4.007, 13.454], [1.676, 6.366, 6.147], [6.319, 4.721, 10.032], [7.271, 9.41, 12.75], [9.869, 3.27, 9.478], [4.261, 6.503, 5.75], [3.491, 9.248, 9.678], [10.138, 8.451, 15.157], [0.707, 5.04, 6.497], [8.908, -0.036, 10.701], [0.707, 1.94, 7.525], [3.701, 0.18, 13.86], [5.08, 1.998, 7.594], [7.964, 1.308, 10.87], [9.594, 4.914, 21.994], [7.772, 9.833, 18.0], [2.562, 0.216, 19.818], [4.343, 2.327, 23.099], [7.843, 2.328, 23.101], [4.202, 2.949, 18.346], [6.092, 6.276, 23.474], [4.481, 1.32, 19.498], [0.738, 0.068, 17.909], [6.206, 7.607, 19.224], [9.531, 10.5, 19.964], [1.058, 1.391, 16.319], [0.839, 9.05, 21.718], [9.595, 3.472, 23.523], [4.342, 9.05, 21.714], [7.593, 2.441, 17.54], [8.679, 1.502, 13.788], [4.346, 6.328, 21.515], [9.013, 7.065, 17.03], [2.552, 7.828, 19.673], [7.837, 9.048, 21.716], [9.587, 10.162, 22.001], [7.84, 6.33, 21.515], [9.588, 1.028, 23.473], [6.003, 10.406, 19.816], [0.85, 6.597, 19.358], [6.09, 10.166, 22.004], [7.847, 3.799, 21.707], [2.592, 3.469, 23.517], [0.607, 1.21, 19.513], [2.513, 10.273, 16.191], [9.58, 3.796, 17.977], [9.42, 2.395, 19.371], [0.843, 6.33, 21.514], [6.095, 4.916, 21.992], [6.091, 1.031, 23.48], [0.839, 7.573, 23.104], [4.232, 0.124, 17.909], [4.341, 7.574, 23.104], [6.052, 0.322, 16.142], [9.587, 8.718, 23.528], [6.256, 2.385, 19.677], [10.686, 6.842, 16.12], [2.63, 5.189, 19.588], [8.068, 6.575, 19.377], [0.841, 2.326, 23.097], [2.59, 6.274, 23.47], [4.345, 3.798, 21.705], [2.591, 1.027, 23.47], [0.839, 1.079, 21.514], [9.678, 7.65, 19.569], [7.858, 1.011, 19.268], [7.837, 7.574, 23.105], [4.083, 7.971, 17.661], [2.438, 9.36, 18.038], [2.59, 10.161, 21.998], [6.151, 3.893, 18.332], [4.288, 6.647, 19.408], [1.303, 2.759, 18.362], [7.895, 4.969, 18.096], [0.683, 5.234, 17.568], [6.007, 5.129, 19.911], [4.348, 1.079, 21.516], [2.59, 8.717, 23.526], [2.683, 4.115, 17.563], [10.118, 2.841, 16.289], [7.838, 1.08, 21.517], [0.843, 3.799, 21.703], [6.088, 8.72, 23.532], [2.594, 4.913, 21.992], [9.591, 6.276, 23.472], [6.093, 3.474, 23.518], [8.41, 4.501, 10.036], [7.621, 1.721, 15.523], [8.152, 6.241, 13.857], [2.397, 6.487, 13.54], [9.882, 10.314, 14.048], [4.896, 6.59, 16.216], [7.603, 9.157, 14.27], [10.009, 3.028, 13.698], [6.321, 5.362, 15.764], [5.82, 9.267, 17.902], [5.408, 2.474, 14.69], [8.297, 8.868, 16.166], [6.369, 8.037, 16.401], [0.73, 1.23, 14.404], [9.74, 5.121, 19.826], [8.192, 3.777, 14.82], [4.212, 0.934, 15.603], [2.774, 2.506, 16.181], [9.108, 0.233, 15.917], [1.227, 7.755, 17.484], [4.576, 5.366, 17.798], [6.292, 0.155, 12.463]]}, "run_times": ["melt and quench of 2 cells with the learned potential PET-MAD, 64 runs (166 atoms): 2,042 to 5,586 s each on 4 vCPUs (AMD EPYC, Intel Xeon).", "r²SCAN relaxation, 128 runs (166 atoms): 121 to 901 s each on 16 vCPUs (AMD EPYC, Intel Xeon).", "HSE06 single point, 4 runs (166 atoms): 577 to 1,641 s each on 16 vCPUs (AMD EPYC, Intel Xeon)."]}